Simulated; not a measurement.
{"formula": "LuPt2Cu3", "space_group": "R3m", "property": "electric field gradients and quadrupole couplings", "method": {"name": "r²SCAN", "program": "dft", "known_error": "These runs use's own PAW data, which differ from the ground state's."}, "notes": ["The gradients are for atoms at rest. Vzz is the tensor's principal value of largest size. A coupling is the size of eQVzz/h, for the isotope's tabulated quadrupole moment Q (Stone, IAEA, INDC(NDS)-0833, 2021). A site's number counts its element's sites in the structure's order.", "Spin–orbit coupling is left out, which can move the gradients at and beside Lu and Pt. In our tests it moved some heavy elements' by next to nothing, and Bi's in Bi₂Se₃ by over half."], "caution": "Some of these results are doubtful; see the notes after them.", "values": {"sites": {"Lu": {"Vzz_1e21_V_per_m2": 4.96, "asymmetry": 0.0, "isotope": "175Lu", "quadrupole_coupling_size_MHz": 419, "highest_NQR_line_MHz": 89.8}, "Pt1": {"Vzz_1e21_V_per_m2": 14.8, "asymmetry": 0.0, "Vzz_axis": "along c (towards a neighbouring Lu)"}, "Pt2": {"Vzz_1e21_V_per_m2": -18.1, "asymmetry": 0.0, "Vzz_axis": "along c"}, "Cu": {"Vzz_1e21_V_per_m2": -4.36, "asymmetry": 0.94, "isotope": "63Cu", "quadrupole_coupling_size_MHz": 23.2, "highest_NQR_line_MHz": 13.2}}}, "structure": {"cell": {"a": 4.917, "c": 12.764}, "sites": [["Lu", "3a", 0, 0, 0], ["Pt", "3a", 0, 0, 0.2286], ["Pt", "3a", 0, 0, 0.6311], ["Cu", "9b", 0.1662, 0.8338, 0.4644]], "relaxed_in": "r²SCAN", "starting_structure": "a calculated one, made by putting other elements into a structure from the Materials Project or the Crystallography Open Database and relaxing it with the learned potential PET-OMat"}, "ground_state": {"method": "r²SCAN", "program": "dft", "energy_above_hull_meV_per_atom": 33, "magnetic_order": "none"}, "notes_on_the_results": {"notes": ["By Löwdin's projections in the DFT code, Pt1's d orbitals hold 9.20 electrons, and dxy + dx²−y² − (dxz + dyz)/2 − dz² is +0.01, with z along the axis of Vzz; Pt2's d orbitals hold 9.13 electrons, and dxy + dx²−y² − (dxz + dyz)/2 − dz² is +0.05, with z along the axis of Vzz. These counts move charge from anions to cations, so they compare only between sites with like neighbours, and to about 0.03 electron. A positive imbalance makes Vzz more positive, but uneven p orbitals, which aren't counted, often outweigh it.", "The gradient at Pt1 and Pt2 is what is left of large parts that cancel.", "At Lu and Cu, a coarser mesh of k-points may change the gradient by up to a quarter, or by 0.04 × 10²¹ V/m² where it is small.", "We haven't compared a gradient at Pt1 and Pt2 with measurement, so the known error doesn't cover it.", "Where the asymmetry is near 1, Vzz's sign and axis say little."]}, "run_times": {"this_property": ["r²SCAN single point with electric field gradients (6 atoms, 17×17×17 k-mesh): 2.4 min on 4 vCPUs (Intel Xeon).", "r²SCAN single point with electric field gradients on a coarser k-mesh as a check (6 atoms, 13×13×13 k-mesh): 33 s on 4 vCPUs (Intel Xeon).", "r²SCAN single point (6 atoms, 1,024 k-points): 53 s on 4 vCPUs (Intel Xeon).", "Together these used 15 vCPU-minutes."]}}